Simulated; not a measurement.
{"formula": "Sr2ZnBiP", "space_group": "P2_1/m", "property": "point defect", "of": {"defect": "Bi vacancy"}, "method": {"name": "HSE06 supercell at one k-point, with the atoms held where r²SCAN+rVV10 left them after a search in PBEsol, and corrected for its size", "program": "VASP 6.6.1, with our DFT code for the band gap and the permittivities, and pydefect 0.10.1 for the correction", "known_error": "Seven anion vacancies' levels were 0.5 eV from measured ones on average."}, "notes": ["Charges from +3 to +1 were calculated, in a supercell of 50 atoms whose images lie 11.2 Å apart. There, at one mean-value k-point, away from Γ, VASP relaxed seven defect structures with PBEsol, and then, with r²SCAN+rVV10, the best at each charge that the defect held. A relaxation stops, often at its first step in the second functional, once it is predicted to gain under 4 meV more in the first or 8 meV in the second, and that gain is counted. One that runs out of steps may have up to 50 meV left. The size correction (after Kumagai and Oba) uses a static permittivity of 13 to 20 by axis.", "The remaining notes are on the crystal's structure and ground state.", "Without spin–orbit coupling, the gap in r²SCAN+rVV10 of a compound of Pb, Bi or Po can be far wider than the real one, as it is in PbTe and Bi₂Te₃.", "With spin–orbit coupling a gap in r²SCAN+rVV10 is usually too narrow, so it needn't be nearer the real one than the gap without."], "caution": "Some of these results are doubtful; see the notes after them.", "structure": {"cell": {"a": 7.585, "b": 4.484, "c": 9.378, "beta": 106.74}, "sites": [["Sr", "2e", 0.1946, 0.25, 0.3932], ["Sr", "2e", 0.2259, 0.25, 0.9733], ["Zn", "2e", 0.5191, 0.25, 0.74], ["Bi", "2e", 0.6938, 0.25, 0.3014], ["P", "2e", 0.8286, 0.25, 0.8235]], "relaxed_in": "r²SCAN+rVV10", "starting_structure": "a calculated one from the Alexandria database"}, "values": {"host_band_gap_eV": 0.84, "stable_charges": null, "transition_levels": [{"charges": "+1/0", "above_valence_band_eV": null, "below_conduction_band_eV": null}]}, "ground_state": {"method": "r²SCAN+rVV10", "program": "our DFT code", "energy_above_hull_meV_per_atom": 3, "magnetic_order": "none"}, "notes_on_the_results": {"notes": ["VASP then ran HSE06 on two of the defect's structures and on the perfect cell, with the atoms held. Those are the states that were stable in r²SCAN or might become so, and the hybrid hasn't tested any other charge. The valence-band top is the perfect cell's highest level, moved by r²SCAN's step from its k-point to the true top, and the gap of 0.8 eV is HSE06's by our DFT code. These values leave out spin–orbit coupling, which narrows the ground state's gap by 0.14 eV.", "The study in r²SCAN has these doubts. A separate search, for the crystal's doping limits, found this defect lower, with a formation energy at the valence-band top of 3.44 eV at a charge of −1. So which charges are stable isn't settled, nor is any level or energy that this undercuts. With the Fermi level at the conduction-band bottom, P on Bi's site and a distant vacancy of P together cost 0.8 eV less, so there this vacancy may turn into such a pair. The hybrid ran only on its structures, so a level beside a charge of +1, 0 and −1 isn't settled here either.", "As the Fermi level rises through the gap, the defect's charge seems to go from +1 to 0. (+1/0) is shallow: no supercell had that charge, and a hydrogen-like model with a calculated band mass of 0.18 free-electron masses binds it by under 0.01 eV. No negative state was found to be stable in the gap.", "Counting from the valence-band top, the study from r²SCAN+rVV10's energies, in the same gap, has (+1/0) shallow, under 0.01 eV from the conduction-band bottom by a hydrogen-like model. Not all of that study's levels are settled.", "At a charge of +1, its 2 nearest Zn (at first 2.73 Å away) move about 0.1 Å inwards.", "No run was made at a charge of 0, so a deeper state there isn't ruled out. No run was made at a negative charge, since the search stops where PBEsol shows no level of the defect's own for more electrons, so such a state isn't ruled out."]}, "run_times": {"this_property": ["Our DFT code, r²SCAN single point, 2 runs (10 atoms): 10 s (36 k-points) and 22 s (120 k-points) on 4 vCPUs (AMD EPYC).", "Our DFT code, r²SCAN single point with band energies (10 atoms, 72 k-points, bands at 134 k-points): 13 s on 16 vCPUs (AMD EPYC).", "Our DFT code, r²SCAN single point with band energies, 2 runs (10 atoms, 72 k-points): 16 s (bands at 16 k-points) and 16 s (bands at 15 k-points) on 4 vCPUs (AMD EPYC).", "Our DFT code, HSE06 single point with band energies (10 atoms, 50 k-points, bands at 1 k-point): 1.7 min on 16 vCPUs (AMD EPYC).", "Our DFT code, r²SCAN single point with band energies (10 atoms, 72 k-points, bands at 4 k-points): 19 s on 4 vCPUs (Intel Xeon).", "Our DFT code, r²SCAN DFPT Γ-point phonons, permittivity and Born charges with their ground state (10 atoms, 120 k-points, further k-points of its own for the field's response): 1.9 min on 16 vCPUs (AMD EPYC).", "pydefect, finite-size charge corrections, 12 runs: 2 to 3 s each on 4 vCPUs, summing to 25 s.", "Its runs, timed or not, include those on the perfect crystal, and the semilocal search for the defect's structures."]}}